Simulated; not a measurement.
{"formula": "Cs3AuSe", "space_group": "P2_1/m", "property": "orbital make-up of the electronic states", "method": {"name": "r²SCAN+rVV10, with Löwdin's projections of the states", "program": "our DFT code", "known_error": "In our tests on 61 crystals, our DFT code and VASP agreed within 0.05 eV on a centre and 1 point on a share nine times in ten, but another choice of orbitals often changes a share by 10 to 60% of itself, and typically moves a centre by 0.1 eV, or by 0.3 for an early metal's d and 0.7 for a metal's p."}, "notes": ["Our DFT code projects the states on free atoms' orbitals, made orthogonal by Löwdin's method, and our own script averages over energy, so counts and shares are approximate.", "A shell's centre is the mean energy of the middle 80% of its filled states, over all its element's atoms, and its marks are the means around their 10% and 90% points. Its count includes its share of the bonds, so a formally empty shell has one too.", "Energies are from the valence-band top, and states are counted down to −12 eV, or −17 for Cs 5p and Se 4p. A shell may have gaps between its marks, so its centre is a mean and needn't be a level. Weight in a distant band can pull a mark far out, and the centre too.", "The shares of the highest filled and the lowest empty state are means over any states that are degenerate with them. Those within 0.3 eV can differ, since a flatter band nearby can outweigh that state.", "The empty d shell of Cs isn't projected on, so the other atoms' shares take in part of that weight.", "These states are calculated without spin–orbit coupling, which would split Au 5d, Cs 5p and Se 4p."], "caution": "Some of these results are doubtful; see the notes after them.", "structure": {"cell": {"a": 9.063, "b": 5.224, "c": 9.439, "beta": 113.51}, "sites": [["Cs", "2e", 0.0601, 0.25, 0.1999], ["Cs", "2e", 0.3293, 0.25, 0.9301], ["Cs", "2e", 0.631, 0.25, 0.4196], ["Au", "2e", 0.0497, 0.25, 0.5583], ["Se", "2e", 0.6698, 0.25, 0.8204]], "relaxed_in": "r²SCAN+rVV10", "starting_structure": "a calculated one from the Alexandria database"}, "values": {"filled_shells": {"Cs 5p": {"electrons_per_atom": 6.0, "centre_eV": -9.77, "lower_mark_eV": -10.3, "upper_mark_eV": -9.4}, "Au 5d": {"electrons_per_atom": 9.9, "centre_eV": -3.39, "lower_mark_eV": -4.4, "upper_mark_eV": -2.6}, "Se 4p": {"electrons_per_atom": 5.4, "centre_eV": -1.62, "lower_mark_eV": -1.8, "upper_mark_eV": -1.5}}, "shares_within_0.3_eV_of_the_valence_band_top_percent": {"Au 5d": 9, "Se 4p": 5, "the rest": 86}, "shares_within_0.3_eV_of_the_conduction_band_bottom_percent": {"Se 4p": 6, "the rest": 93}, "shares_of_the_highest_filled_state_percent": {"Se 4p": 14, "Au 5d": 5, "the rest": 82}, "shares_of_the_lowest_empty_state_percent": {"Se 4p": 7, "the rest": 93}}, "ground_state": {"method": "r²SCAN+rVV10", "program": "our DFT code", "energy_above_hull_meV_per_atom": 16, "magnetic_order": "none"}, "notes_on_the_results": {"notes": ["The highest energy at which Cs 5p holds most of the states is −9.31 eV, and the next band begins 4.35 eV above that.", "The rest of the states lies in shells that aren't named, such as most elements' outer s, or in no orbital, as between the atoms. At the valence-band top and conduction-band bottom it is so large that the named shells are a poor description. Most metals' empty p shells aren't projected on, so their neighbours' counts and shares take in part of that weight.", "The remaining notes are on the crystal's structure and ground state.", "The crystal's relaxation began in space group P-1 with 10 atoms in the primitive cell, and ended within 0.03 Å of the higher symmetry of space group P2_1/m.", "At its size, the gap in r²SCAN+rVV10 is typically 20 to 40% too narrow, by our tests, and can be under half the real one."]}, "run_times": {"this_property": ["Our DFT code, r²SCAN+rVV10 single point with density of states (10 atoms, 96 k-points, 539-point k-mesh for the density of states): 82 s on 16 vCPUs (Intel Xeon)."]}}